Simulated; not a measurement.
{"formula": "SrIn2O4", "space_group": "Pnma", "property": "point defect", "of": {"defect": "Sr on In's site", "site": ["In", "4c", 0.0695, 0.25, 0.3887]}, "method": {"name": "r²SCAN supercell at one k-point, searched from several starting structures in PBEsol, relaxed in VASP, given its energies by single points in our DFT code, corrected for its size, and set against HSE06's band edges, with VASP's changes of energy in a larger supercell of 168 atoms", "program": "VASP 6.6.1 for the supercells' structures, with our DFT code for their energies, our DFT code for the band edges and the permittivity, and pydefect 0.10.1 for the correction", "known_error": "This sort of defect wasn't checked systematically, but donors' levels deeper than 0.1 eV were 0.4 eV from measured ones on average, and anion vacancies' 0.6 eV, and localised holes were up to 0.8 eV too deep; formation energies were 0.5 eV off for Schottky and Frenkel pairs, nearly all in halides, and a like calculation of neutral oxygen vacancies was 0.8 eV off; those tests had no larger supercell. All those tests but the oxygen vacancies' had VASP's energies for the supercells, and not our DFT code's. The cells weren't relaxed again in our DFT code, which would usually change the energies only slightly. A capture's relaxation and emission peak are more sensitive to that."}, "notes": ["The remaining notes are on the crystal's structure and ground state.", "The gap in r²SCAN is typically 20 to 30% too narrow, by our tests."], "structure": {"cell": {"a": 9.85, "b": 3.276, "c": 11.531}, "sites": [["Sr", "4c", 0.2442, 0.25, 0.1526], ["In", "4c", 0.0695, 0.25, 0.3887], ["In", "4c", 0.0812, 0.25, 0.8939], ["O", "4c", 0.0805, 0.25, 0.5745], ["O", "4c", 0.2933, 0.25, 0.8334], ["O", "4c", 0.3792, 0.25, 0.5211], ["O", "4c", 0.4773, 0.25, 0.2828]], "relaxed_in": "r²SCAN", "starting_structure": "a measured one from the Crystallography Open Database"}, "values": {"host_band_gap_eV": 3.46, "stable_charges": [1, 0, -1], "transition_levels": [{"charges": "+1/0", "above_valence_band_eV": null, "below_conduction_band_eV": null}, {"charges": "0/-1", "above_valence_band_eV": 1.1, "below_conduction_band_eV": 2.36, "kind": "hole localised at the defect"}], "formation_energy_with_fermi_level_at_valence_band_top_eV": {"+1": null, "0": 1.65, "-1": 2.75}, "formation_energy_with_fermi_level_in_mid_gap_eV": 1.02, "growth_for_these_energies": {"favours_the_defect": "most", "chemical_potentials_from_elements_at_0_K_eV": {"Sr": -4.85, "In": -3.22}, "in_equilibrium_with": ["O₂ gas at 1000 K and 1 bar", "solid SrO from the Materials Project"]}, "opposite_growth": {"chemical_potentials_from_elements_at_0_K_eV": {"Sr": -3.36, "In": 0.0}, "in_equilibrium_with": ["elemental In", "solid In₂O₃ from the Materials Project"], "adds_to_formation_energy_eV": 1.73}, "unpaired_electrons": {"+1": null, "0": 1, "-1": 0}, "capture_of_a_carrier": {"charge_before": 0, "captures": "electron", "zero_phonon_line_eV": 2.36, "relaxation_energy_eV": 0.82, "mean_phonon_energy_meV": 50, "huang_rhys_factor": 16.6, "classical_barrier_to_nonradiative_capture_eV": 0.71, "emission_peak_if_radiative_eV": 1.53, "emission_width_at_300_K_eV": 0.55}}, "ground_state": {"method": "r²SCAN", "program": "our DFT code", "energy_above_hull_meV_per_atom": 0, "magnetic_order": "none"}, "notes_on_the_results": {"notes": ["Charges from +3 to −1 were calculated, in a supercell of 84 atoms whose images lie 9.8 Å apart. There, at one mean-value k-point, away from Γ, VASP relaxed 84 defect structures with PBEsol, and then, with r²SCAN, the best at each charge that the defect held. A relaxation stops, often at its first step in the second functional, once it is predicted to gain under 4 meV more in the first or 8 meV in the second, and that gain is counted. One that runs out of steps may have up to 50 meV left. The size correction (after Kumagai and Oba) uses a static permittivity of 12.5 to 14.5 by axis. Each of two sites of In had its own search through the charges. The numbers here are for the site In1, on which the defect costs least in r²SCAN, to within 0.05 eV, at a charge of 0.", "Aligned by the mean electrostatic potential, HSE06's valence-band top lies 0.72 eV below r²SCAN's, and its conduction-band bottom 0.15 eV above r²SCAN's, whose gap is 2.60 eV with the supercell's settings. Unless it is said below, a deep level stays put while those edges move, so its depth changes by that edge's shift.", "The formation energies and levels are from single points in our DFT code with r²SCAN, at the same k-point, on the structures that VASP relaxed: the perfect cell's and the defect's at charges of +3, +2, +1, 0 and −1, and also as the trapped hole distorts it. The elements' energies are our DFT code's too, as the chemical potentials are. The structures, the spins, the orbitals that decide which states count, the changes in the larger supercell and the relaxation that follows a capture are VASP's. So are r²SCAN's own gap and band edges above, and the energy by which the perfect crystal traps a carrier, which therefore compares only roughly with the energies here. Any other structure's energy is VASP's, plus the two codes' difference at the nearest of those charges.", "With r²SCAN, VASP also relaxed the states that are stable or nearly so in a larger supercell, of 168 atoms whose images lie 13.9 Å apart, and corrected them likewise. That changed their energies by +0.01 eV at +1, −0.02 eV at 0 with the hole trapped and −0.03 eV at −1. The results include those changes, while the structures, the relaxation that follows a capture and any other state's energy are the first cell's.", "The level (+1/0) isn't settled, since if the localised hole comes out too deep, it comes out too near the valence band. At the level (0/−1) the hole is localised on a single O (one with 2 In and 3 Sr neighbours). Its energy is taken from the orbital that it empties, in the distorted cell with that orbital filled, since r²SCAN would spread it out, and moves with the valence-band top from r²SCAN to HSE06.", "At a charge of −1, it has 6 O at 2.37 to 2.50 Å, where In had 6 O at 2.15 to 2.25 Å. At a charge of +1, it has 7 O at 2.31 to 2.78 Å, where In had 6 O at 2.15 to 2.25 Å, and lies 0.5 Å off the site, and 2 O atoms have moved 0.7 to 0.8 Å off their sites, and two O have formed a bond of 1.53 Å. At a charge of 0 the defect has the localised hole. 67% of its orbital is on one O, with 15% in all on two more O nearby. The first O's 2 bonds to In, of 2.20 Å, lengthen by 0.10 Å, and its 3 bonds to Sr, of 2.37 to 2.49 Å, lengthen by 0.05 Å.", "At a charge of 0 the defect can capture an electron from the conduction-band bottom, which frees 2.36 eV. The atoms then move, by 2.2 amu^½ Å in mass-weighted distance, and give 0.82 eV to phonons, so the emission peaks at 1.53 eV. Of that relaxation, 0.29 eV is the correction for the cell's size, mostly for the ions' polarisation beyond it. The motion and its forces are only those within the cell. By the forces that set off that motion, the phonons' mean energy is 50 meV, and so the Huang–Rhys factor is 17. That makes the band 0.48 eV wide at half its height in the cold, and 0.55 eV at 300 K. The two states' parabolas cross 0.71 eV up, which is the classical barrier to capture without light. Any error in HSE06's gap passes into these energies. Stiff modes rule the phonons' mean energy, so the Huang–Rhys factor is a lower bound. In our tests in GaN, this method's emission peaks were 0.15 to 0.9 eV too low.", "The levels on the other site are only for information, and are from r²SCAN's energies in the first supercell, counted from HSE06's valence-band top. On In2 it costs 0.46 eV more in mid-gap, and has (0/−1) at 1.15 eV.", "By this method a hole also traps itself in the perfect crystal, by 0.47 eV, so no more than the rest of its depth binds it to the defect.", "O₂ is taken as no richer than at 1000 K and 1 bar, and all else is at 0 K. With the Fermi level less than 0.71 eV below the conduction-band bottom its energy is below zero, so it would form until it had pushed the Fermi level back.", "This Sr has no valence electron left to give once the defect's charge is −1, so at +1 the further holes are on the host's atoms. Only the nearest neighbours are listed, so longer bonds may be left out. An element's sites are numbered in the order in which the structure lists them. HSE06 often makes so wide a gap too narrow, by a few tenths of an eV or, in the widest, by over 2 eV, so levels may lie further from one edge or both than is given, and one just inside the true gap may be missed. The edges' error also passes into the formation energies of charged states, and of those with a shallow or localised carrier.", "With two or more holes, this defect may have a lower structure than the search found, since two O atoms can then bond, and not every pair was tried. So the values that this is likeliest to change aren't given, and the others are for the structures that were found."]}, "run_times": {"this_property": ["Our DFT code, r²SCAN single point, 8 runs: from 14 s (28 atoms, 24 k-points) to 82 s (84 atoms, 1 k-point, spin-polarised, charged cell) on 4 vCPUs (Intel Xeon), summing to 5.9 min.", "Our DFT code, HSE06 single point with band energies (28 atoms, 24 k-points, bands at 7 k-points): 2.5 min on 16 vCPUs (AMD EPYC).", "Our DFT code, r²SCAN single point with band energies, 2 runs (28 atoms, 81 k-points): 41 s (bands at 4 k-points) and 66 s (bands at 13 k-points) on 4 vCPUs (Intel Xeon).", "Our DFT code, r²SCAN DFPT Γ-point phonons, permittivity and Born charges with their ground state (28 atoms, 48 k-points, further k-points of its own for the field's response): 22 min on 4 vCPUs (Intel Xeon Platinum 8259CL).", "pydefect, finite-size charge corrections, 102 runs: 2 to 5 s each on 4 vCPUs, summing to 5.0 min.", "Its runs, timed or not, include those on the perfect crystal, and any on an element, but not those behind its hull of competing phases."]}}